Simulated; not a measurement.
{"formula": "Mg9Si5", "space_group": "P6_3/m", "property": "relaxed structure and formation energy", "method": {"name": "r²SCAN", "program": "dft", "known_error": "On alloys and other crystals with few anions or none in our tests, it missed measured formation enthalpies by 0.05 eV per atom and volumes by 1.5% on average."}, "notes": ["A learned potential took the relaxation's first steps, and DFT finished it. No distortion of lower symmetry was looked for, except any that an order of spins or orbitals brings, so the crystal may be unstable against one.", "The hull is built from a list of measured and predicted phases of these elements, in the same method. Most of those were relaxed by a learned potential and then loosely by DFT, which in a few left the potential's cell as it was.", "A label such as Mg1 counts that element's sites, in the structure's order.", "The formation energy is relative to hcp Mg and diamond Si."], "caution": "Some of these results are doubtful; see the notes after them.", "values": {"formation_energy_eV_per_atom": -0.126, "energy_above_hull_meV_per_atom": 70, "cohesive_energy_eV_per_atom": 2.89, "band_gap_eV": 0.06, "gap_is_direct": false, "least_direct_gap_eV": 0.3, "density_g_per_cm3": 2.2, "volume_Å3_per_atom": 19.38, "magnetic_order": "none", "dimensions_of_bonding": 3, "is_polar": false, "nearest_neighbours_Å": {"Si–Si": 2.48, "Mg–Si": 2.65}, "neighbours": {"Mg1": "5 Si (1 at 2.85 and 4 at 2.91 Å) and 6 Mg (4 at 3.21 and 2 at 3.25 Å)", "Mg2": "4 Si at 2.65 to 2.77 Å and 8 Mg at 3.01 to 3.34 Å", "Si1": "9 Mg (6 at 2.74 and 3 at 2.85 Å) [tricapped trigonal prism]", "Si2": "1 Si at 2.48 Å and 6 Mg (3 at 2.65 and 3 at 2.91 Å) [3 more Mg at 3.48 Å]", "Si3": "9 Mg (3 at 2.76, 3 at 2.77 and 3 at 2.91 Å) [tricapped trigonal prism]"}, "lowest_mixture_of_other_formulas": [{"formula": "Mg2Si", "space_group": "Fm-3m", "share_of_atoms": 0.964, "formation_energy_eV_per_atom": -0.204, "structure_is_from": "the Materials Project"}, {"formula": "Si", "share_of_atoms": 0.036}], "energy_above_that_mixture_meV_per_atom": 70}, "structure": {"cell": {"a": 7.141, "c": 12.287}, "sites": [["Mg", "6h", 0.3459, 0.0719, 0.25], ["Mg", "12i", 0.0843, 0.679, 0.0831], ["Si", "2c", "1/3", "2/3", 0.25], ["Si", "4e", 0, 0, 0.1007], ["Si", "4f", "1/3", "2/3", 0.5871]], "relaxed_in": "r²SCAN", "before_relaxation": {"source": "a calculated one from the Materials Project", "space_group": "P6_3/m", "cell": {"a": 7.135, "c": 12.294}, "sites": [["Mg", "6h", 0.3463, 0.0724, 0.25], ["Mg", "12i", 0.0827, 0.6777, 0.0833], ["Si", "2c", "1/3", "2/3", 0.25], ["Si", "4e", 0, 0, 0.1004], ["Si", "4f", "1/3", "2/3", 0.5868]]}}, "notes_on_the_results": {"notes": ["With a gap as narrow as this crystal's, r²SCAN can put the wrong valley lowest, as it does in Ge.", "Learned potentials relaxed some other structures of this formula and put them higher, and DFT didn't calculate them, so one may still be lower. The nearest are in space groups R-3, R3 and R32, and are estimated to lie about 10, 10 and 15 meV per atom higher.", "The relaxed crystal is itself among the listed phases, one from the Materials Project, and the Materials Project or the COD lists a sample in its space group.", "No moments survive from a start with parallel spins.", "The band gap is indirect, from Γ to M. The least direct gap lies at Γ.", "In r²SCAN, a gap as narrow as this crystal's is often half the real one, or less."]}, "run_times": {"relaxation_and_ground_state": ["r²SCAN single point, 3 runs (28 atoms, 32 k-points): from 9 s (light settings) to 31 s (spin-polarised) on 4 vCPUs (AMD EPYC), summing to 66 s.", "r²SCAN single point (28 atoms, 81 k-points): 6 s on 16 vCPUs (AMD EPYC).", "r²SCAN relaxation (28 atoms, 81 k-points, 5 steps): 31 s on 16 vCPUs (Intel Xeon).", "r²SCAN single point with band energies, 2 runs (28 atoms, 75 k-points): 8 s (bands at 10 k-points) and 22 s (bands at 61 k-points) on 16 vCPUs (AMD EPYC).", "Together these used 22 vCPU-minutes."]}}